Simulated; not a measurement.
{"formula": "Ti6Au2ON", "space_group": "Fm-3m", "property": "orbital make-up of the electronic states", "method": {"name": "r²SCAN, with Löwdin's projections of the states", "program": "our DFT code", "known_error": "In our tests on 61 crystals, our DFT code and VASP agreed within 0.05 eV on a centre and 1 point on a share nine times in ten, but another choice of orbitals often changes a share by 10 to 60% of itself, and typically moves a centre by 0.1 eV, or by 0.3 for an early metal's d and 0.7 for a metal's p."}, "notes": ["Our DFT code projects the states on free atoms' orbitals, made orthogonal by Löwdin's method, and our own script averages over energy, so counts and shares are approximate.", "A shell's centre is the mean energy of the middle 80% of its filled states, over all its element's atoms, and its marks are the means around their 10% and 90% points. Its count includes its share of the bonds, so a formally empty shell has one too.", "What a shell has below the lowest energy that is counted, as in the 2s bands of N, O and F, is left out, so its count can be short.", "Energies are from the Fermi level, and states are counted down to −12 eV. A shell may have gaps between its marks, so its centre is a mean and needn't be a level. Weight in a distant band can pull a mark far out, and the centre too.", "Densities of states are of both spins, and are converged to about 5%, except beside narrow peaks and in dips. Those at the Fermi level are averaged over about 0.1 eV, so beside a steep edge they take in its tail.", "The rest of the states lies in shells that aren't named, such as most elements' outer s, or in no orbital, as between the atoms. Most metals' empty p shells aren't projected on, so their neighbours' counts and shares take in part of that weight.", "These states are calculated without spin–orbit coupling, which would split Au 5d.", "The remaining notes are on the crystal's structure and ground state.", "r²SCAN can give a metal moments that are too large, or that the real one lacks, and can choose the wrong order."], "values": {"filled_shells": {"Ti 3d": {"electrons_per_atom": 2.8, "centre_eV": -2.06, "lower_mark_eV": -6.3, "upper_mark_eV": -0.3}, "Au 5d": {"electrons_per_atom": 9.5, "centre_eV": -5.29, "lower_mark_eV": -5.9, "upper_mark_eV": -4.5}, "O 2p": {"electrons_per_atom": 4.9, "centre_eV": -7.95, "lower_mark_eV": -8.3, "upper_mark_eV": -5.8}, "N 2p": {"electrons_per_atom": 4.1, "centre_eV": -5.64, "lower_mark_eV": -6.8, "upper_mark_eV": -4.8}}, "states_at_the_fermi_level_per_eV_per_atom": 0.42, "mean_states_per_eV_per_atom_in_ranges_from_the_fermi_level": {"−1.5 to 0 eV": 0.79, "−0.3 to 0 eV": 0.65, "0 to 0.3 eV": 0.61, "0 to 1.5 eV": 0.94}, "shares_at_the_fermi_level_percent": {"Ti 3d": 90, "Au 5d": 4, "N 2p": 1, "O 2p": 1, "the rest": 4}, "states_at_the_fermi_level_per_eV_per_atom_of_its_element": {"Ti 3d": 0.63, "Au 5d": 0.092, "O 2p": 0.03, "N 2p": 0.033}}, "structure": {"cell": {"a": 8.233}, "sites": [["Ti", "24e", 0.2523, 0, 0], ["Au", "8c", 0.25, 0.25, 0.25], ["O", "4a", 0, 0, 0], ["N", "4b", 0.5, 0.5, 0.5]], "relaxed_in": "r²SCAN", "starting_structure": "a calculated one from the Alexandria database"}, "ground_state": {"method": "r²SCAN", "program": "our DFT code", "energy_above_hull_meV_per_atom": 0, "magnetic_order": "ferromagnetic"}, "notes_on_the_results": {"notes": ["Within 1.5 eV of the Fermi level the density of states, per eV and atom and averaged over about 0.1 eV, is highest (1.30) at −1.15 eV. It stays above half of that from −1.58 to −0.78 eV, which reaches beyond those 1.5 eV. Within 1.5 eV of the Fermi level it is lowest (0.40) at −0.05 eV."]}, "run_times": {"this_property": ["Our DFT code, r²SCAN single point with density of states (10 atoms, 8×8×8 k-mesh, 14×14×14 k-mesh for the density of states, spin-polarised): 19 s on 16 vCPUs (AMD EPYC)."]}}